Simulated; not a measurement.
{"formula": "Cs2Co2PdSe4", "space_group": "Fmmm", "property": "magnetic ground state among collinear orders", "method": {"name": "r²SCAN+rVV10", "program": "dft", "known_error": "On insulators without a U in our tests, it told rightly whether a magnet has a net moment or is an antiferromagnet in 124 of 135, missed measured ordered moments by 0.4 μB on average, and gave an order to 9 of 22 that really have none. Its competing phases and elements may have used any of our builds. Put on one zero, their energies agreed within 0.13 meV per atom in nine of ten, but about one magnetic run in fifty ended in another state."}, "notes": ["The moments are spins alone, and a site's is that within a sphere whose radius is about 0.4 of its atom's shortest bond.", "r²SCAN's large moments can open a gap in a chalcogenide or pnictide of Fe, Co or Ni that is really a metal, as FeSe is, though a real gap may also be over twice as wide."], "caution": "Some of these results are doubtful; see the notes after them.", "structure": {"cell": {"a": 6.191, "b": 10.795, "c": 14.457}, "sites": [["Cs", "8i", 0, 0, 0.3386], ["Co", "8e", 0.25, 0.25, 0], ["Pd", "4a", 0, 0, 0], ["Se", "16m", 0, 0.1755, 0.1097]], "relaxed_in": "r²SCAN+rVV10", "starting_structure": "a calculated one, made by putting other elements into a structure from the Materials Project or the Crystallography Open Database and relaxing it with the learned potential PET-OMat"}, "values": {"magnetic_order": "antiferromagnetic", "kind_of_order_is_decided_in_this_method": true, "net_moment_μB_per_formula_unit": 0.0, "site_moments_μB": {"Co": [1.23, -1.23]}, "list_of_orders": [{"order": "spins opposed in all of the Co–Co pairs at 3.04 Å, all at 5.45 Å and none at 7.21 Å", "energy_meV_per_magnetic_atom": -7.3}, {"order": "the ground state's order (spins opposed in all of the Co–Co pairs at 3.04 Å, all at 5.45 Å and all at 7.21 Å)", "energy_meV_per_magnetic_atom": -7.1}, {"order": "spins opposed in all of the Co–Co pairs at 3.04 Å, none at 5.45 Å and none at 7.21 Å", "energy_meV_per_magnetic_atom": -5.4}, {"order": "spins opposed in all of the Co–Co pairs at 3.04 Å, none at 5.45 Å and all at 7.21 Å", "energy_meV_per_magnetic_atom": -5.3}, {"order": "parallel spins", "energy_meV_per_magnetic_atom": 0}]}, "ground_state": {"method": "r²SCAN+rVV10", "program": "dft", "energy_above_hull_meV_per_atom": 59}, "notes_on_the_results": {"notes": ["By their coarse meshes of k-points, the list's energies can be several meV off.", "Spins are opposed in all of the Co–Co pairs at 3.10 Å. The spins form alternating (111) layers, 2.5 Å apart.", "This is the lowest state found from 21 collinear starts. The list's distances and energies, per Co, are from rougher runs with fewer k-points, on the structure relaxed from parallel spins. With the two compared states relaxed and with the full k-points, this state lies 18.1 meV per Co below parallel spins. The order that is lowest in the list has no final run to set against this one, so the pattern of the opposed spins is in doubt. The list leaves out further states, from −3.6 up.", "This order ends lower than in the list, after a relaxation that strains the crystal by up to 1.8%."]}}